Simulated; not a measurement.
{"formula": "ZnGa2O4", "space_group": "Fd-3m", "property": "the electronic and static permittivities, Born charges and optical vibrations at Γ", "method": {"name": "the dielectric response, starting from the crystal as relaxed in HSE06+D3", "program": "our DFT code", "run_in": "HSE06+D3", "as_run": ["Our DFT code calculated the response to a field and the vibrations at Γ by perturbation theory in HSE06+D3, for the relaxed crystal."], "by_quantity": ["birefringence: HSE06+D3, of the electrons alone, at long wavelengths; in size", "refractive index: HSE06+D3, of the electrons alone, at long wavelengths"], "in_general": "Perturbation theory gives the electronic permittivity and, except in most magnets, the Born charges. Where it can't take the ground state's functional, another stands in. Harmonic vibrations give the ions' part. Against measurements, r²SCAN's electronic permittivity was typically 5% off (HSE06's 2%), at worst 31% high or 66% low, and the top frequency 3%. Across 120 crystals, r²SCAN's static permittivity was typically 4% off below 20, and 21% above. Our DFT code gives the electrons' response and force constants. A repeat uses VASP. Our own scripts take slopes where runs give only forces or Berry phases, impose symmetry and sum rules, find the modes, and apply Gonze and Lee's formulas."}, "notes": ["Our DFT code calculated the response to a field and the vibrations at Γ by perturbation theory in HSE06+D3, for the relaxed crystal."], "structure": {"origin_choice": 2, "cell": {"a": 8.281}, "sites": [["Zn", "8a", 0.125, 0.125, 0.125], ["Ga", "16d", 0.5, 0.5, 0.5], ["O", "32e", 0.2616, 0.2616, 0.2616]], "relaxed_in": "HSE06+D3", "starting_structure": "a calculated one from the Materials Project"}, "values": {"electronic_permittivity": 3.62, "static_permittivity": 10.0, "refractive_index": 1.903, "birefringence": 0, "lowest_optical_vibration_at_Γ_in_cm⁻¹": 136, "highest_vibration_at_Γ_without_the_longitudinal_shift_in_cm⁻¹": 735, "highest_vibration_at_Γ_with_the_longitudinal_shift_in_cm⁻¹": 735}, "notes_on_the_results": {"notes": ["Electronic permittivity ε∞, with the ions held: 3.62. Well below the gap and above the vibrations, the mean gives a refractive index of 1.903.", "Born charges in e, as means over directions: Zn +2.24, Ga +3.11 (principal values +2.83, +2.83 and +3.66), O −2.11 (principal values −2.35, −2.00 and −2.00).", "Static permittivity, with the ions free and the cell held: 10.0. Of the 6.39 that the ions add to the mean, 4.59 comes from the vibration at 406 cm⁻¹ (kinetic energy 68% O and 32% Ga) and 1.13 from that at 339 cm⁻¹ (71% Ga and 20% Zn). The lowest vibration that adds 0.1 or more is at 178 cm⁻¹ (54% Zn and 38% Ga), and adds 0.28. The polar vibrations' mean frequency, weighted by what each adds and taken over inverse squares, is 367 cm⁻¹.", "Optical vibrations at Γ, without the longitudinal shift, in cm⁻¹: 136 (×3), 178* (×3), 190 (×3), 224 (×2), 338 (×3), 339* (×3), 376 (×2), 406* (×3), 413, 434 (×3), 480 (×3), 570 (×2), 577* (×3), 627 (×3), 718, 735. Those marked * are infrared-active. The lowest one's kinetic energy is 93% Ga, and the highest one's 100% O. With the field that a long polar wave brings, the polar vibrations reach 696 cm⁻¹ at most, so the highest frequency is still the 735 of one that isn't polar."]}, "run_times": {"this_calculation": ["Our DFT code, HSE06+D3 DFPT Γ-point phonons with their ground state (14 atoms, 4×4×4 k-mesh): 9.4 min on 16 vCPUs (Intel Xeon).", "Our DFT code, HSE06 single point (14 atoms, 16 k-points): 17 s on 16 vCPUs (Intel Xeon).", "Our DFT code, HSE06 DFPT permittivity and Born charges with their ground state (14 atoms, 16 k-points, 32-point k-mesh for the field's response in a reduced basis, 2×2×2 k-mesh for the exact exchange in that response): 9.5 min on 16 vCPUs (Intel Xeon).", "Together these used 5.1 vCPU-hours."]}}